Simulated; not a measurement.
{"formula": "LaNb3O9", "space_group": "P2_1/m", "property": "electric field gradients and quadrupole couplings", "method": {"name": "r²SCAN", "program": "dft", "known_error": "In our tests on 74 crystals, 83 quadrupole couplings of various elements lay typically 10% from the measured ones, and within 25% four times in five, though small ones can be far off."}, "notes": ["The gradients are for atoms at rest. Vzz is the tensor's principal value of largest size. A coupling is the size of eQVzz/h, for the isotope's tabulated quadrupole moment Q (Stone, IAEA, INDC(NDS)-0833, 2021). A site's number counts its element's sites in the structure's order.", "The remaining notes are on the crystal's structure and ground state.", "In a wide-gap oxide of Ti, V, Nb, Ta, Mo or W, the gap in r²SCAN is typically 0 to 15% below the measured edge of absorption, by our tests."], "caution": "Some of these results are doubtful; see the notes after them.", "structure": {"cell": {"a": 5.479, "b": 7.592, "c": 8.216, "beta": 91.99}, "sites": [["La", "2e", 0.033, 0.25, 0.4358], ["Nb", "2a", 0, 0, 0], ["Nb", "4f", 0.4774, 0.0079, 0.7014], ["O", "2e", 0.08, 0.25, 0.9868], ["O", "2e", 0.3599, 0.25, 0.6636], ["O", "2e", 0.4487, 0.25, 0.3105], ["O", "4f", 0.157, 0.5511, 0.7879], ["O", "4f", 0.2692, 0.5357, 0.4658], ["O", "4f", 0.3156, 0.5468, 0.1219]], "relaxed_in": "r²SCAN", "starting_structure": "a calculated one from the Alexandria database"}, "values": {"sites": {"La": {"Vzz_1e21_V_per_m2": 15.7, "asymmetry": 0.13, "isotope": "139La", "quadrupole_coupling_size_MHz": 78.3, "highest_NQR_line_MHz": 16.7}, "Nb1": {"Vzz_1e21_V_per_m2": -9.58, "asymmetry": 0.11, "Vzz_axis": "towards a neighbouring O", "isotope": "93Nb", "quadrupole_coupling_size_MHz": 74.1, "highest_NQR_line_MHz": 12.3}, "Nb2": {"Vzz_1e21_V_per_m2": 5.72, "asymmetry": 0.63, "Vzz_axis": "at 34° to its shortest bond (to O)", "isotope": "93Nb", "quadrupole_coupling_size_MHz": 44.3, "highest_NQR_line_MHz": 7.14}, "O1": {"Vzz_1e21_V_per_m2": -0.49, "asymmetry": 0.94, "isotope": "17O", "quadrupole_coupling_size_MHz": 0.303, "highest_NQR_line_MHz": 0.081}, "O2": {"Vzz_1e21_V_per_m2": 1.94, "asymmetry": 0.34, "isotope": "17O", "quadrupole_coupling_size_MHz": 1.2, "highest_NQR_line_MHz": 0.353}, "O3": {"Vzz_1e21_V_per_m2": -2.37, "asymmetry": 0.68, "isotope": "17O", "quadrupole_coupling_size_MHz": 1.47, "highest_NQR_line_MHz": 0.409}, "O4": {"Vzz_1e21_V_per_m2": 2.58, "asymmetry": 0.77, "isotope": "17O", "quadrupole_coupling_size_MHz": 1.6, "highest_NQR_line_MHz": 0.439}, "O5": {"Vzz_1e21_V_per_m2": -1.23, "asymmetry": 0.52, "isotope": "17O", "quadrupole_coupling_size_MHz": 0.761, "highest_NQR_line_MHz": 0.218}, "O6": {"Vzz_1e21_V_per_m2": -1.13, "asymmetry": 0.43, "isotope": "17O", "quadrupole_coupling_size_MHz": 0.697, "highest_NQR_line_MHz": 0.202}}}, "ground_state": {"method": "r²SCAN", "program": "dft", "energy_above_hull_meV_per_atom": 0, "magnetic_order": "none"}, "notes_on_the_results": {"notes": ["By Löwdin's projections, Nb1's d orbitals hold 2.95 electrons, and dxy + dx²−y² − (dxz + dyz)/2 − dz² is −0.09, with z along the axis of Vzz; Nb2's d orbitals hold 3.01 electrons, and dxy + dx²−y² − (dxz + dyz)/2 − dz² is 0.00, with z along the axis of Vzz. These counts move charge from anions to cations, so they compare only between sites with like neighbours, and to about 0.03 electron. A positive imbalance makes Vzz more positive, but uneven p orbitals, which aren't counted, often outweigh it.", "Where the asymmetry is near 1, Vzz's sign and axis say little."]}, "run_times": {"this_property": ["r²SCAN single point with electric field gradients (26 atoms, 112 k-points): 10 s on 16 vCPUs (AMD EPYC).", "r²SCAN single point (26 atoms, 112 k-points): 14 s on 16 vCPUs (AMD EPYC).", "Together these used 6.4 vCPU-minutes."]}}